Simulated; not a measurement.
{"formula": "MnIr2Ga4", "space_group": "R-3m", "property": "electric field gradients and quadrupole couplings", "method": {"name": "r²SCAN", "program": "dft", "known_error": "These runs use the DFT code's usual PAW data, as the ground state did."}, "notes": ["The gradients are for atoms at rest. Vzz is the tensor's principal value of largest size. A coupling is the size of eQVzz/h, for the isotope's tabulated quadrupole moment Q (Stone, IAEA, INDC(NDS)-0833, 2021). A site's number counts its element's sites in the structure's order.", "Spin–orbit coupling is left out, which can move the gradients at and beside Ir. In our tests it moved some heavy elements' by next to nothing, and Bi's in Bi₂Se₃ by over half.", "The gradients are those of the magnetic state, whose order, uneven filling of the orbitals or slight distortion can give a site a gradient or an asymmetry that the structure's symmetry forbids. Where it makes a site's atoms differ, the largest is given. An NQR line leaves out the hyperfine field of that order, which would split it.", "The remaining notes are on the crystal's structure and ground state.", "r²SCAN can give a metal moments that are too large, or that the real one lacks, and can choose the wrong order."], "caution": "Some of these results are doubtful; see the notes after them.", "structure": {"cell": {"a": 4.248, "c": 20.349}, "sites": [["Mn", "3a", 0, 0, 0], ["Ir", "6c", 0, 0, 0.2569], ["Ga", "6c", 0, 0, 0.1324], ["Ga", "6c", 0, 0, 0.3881]], "relaxed_in": "r²SCAN", "starting_structure": "a guess, made by putting other elements into another crystal's structure, and relaxing or resizing it with learned potentials"}, "values": {"sites": {"Mn": {"Vzz_1e21_V_per_m2": 0.81, "asymmetry": 0.0, "isotope": "55Mn", "quadrupole_coupling_size_MHz": 6.44, "highest_NQR_line_MHz": 1.93}, "Ir": {"Vzz_1e21_V_per_m2": 3.54, "asymmetry": 0.0, "Vzz_axis": "along c (towards a neighbouring Ga)", "isotope": "191Ir", "quadrupole_coupling_size_MHz": 69.8, "highest_NQR_line_MHz": 34.9}, "Ga1": {"Vzz_1e21_V_per_m2": -7.02, "asymmetry": 0.0, "isotope": "69Ga", "quadrupole_coupling_size_MHz": 29.0, "highest_NQR_line_MHz": 14.5}, "Ga2": {"Vzz_1e21_V_per_m2": 9.38, "asymmetry": 0.0, "isotope": "69Ga", "quadrupole_coupling_size_MHz": 38.8, "highest_NQR_line_MHz": 19.4}}}, "ground_state": {"method": "r²SCAN", "program": "dft", "energy_above_hull_meV_per_atom": 0, "magnetic_order": "ferromagnetic"}, "notes_on_the_results": {"notes": ["At Ir, a coarser mesh of k-points changes the gradient by 6%.", "By Löwdin's projections in the DFT code, Ir's d orbitals hold 8.16 electrons, and dxy + dx²−y² − (dxz + dyz)/2 − dz² is 0.00, with z along the axis of Vzz. These counts move charge from anions to cations, so they compare only between sites with like neighbours, and to about 0.03 electron. A positive imbalance makes Vzz more positive, but uneven p orbitals, which aren't counted, often outweigh it.", "The gradient at Ir is less sure than the known error says.", "At Mn, Ga1 and Ga2, a coarser mesh of k-points may change the gradient by up to a quarter, or by 0.04 × 10²¹ V/m² where it is small."]}, "run_times": {"this_property": ["r²SCAN single point with electric field gradients (7 atoms, 4,000 k-points, spin-polarised): 97 s on 16 vCPUs (Intel Xeon).", "r²SCAN single point with electric field gradients on a coarser k-mesh as a check (7 atoms, 2,048 k-points, spin-polarised): 52 s on 4 vCPUs (Intel Xeon).", "r²SCAN single point (7 atoms, 864 k-points, spin-polarised): 64 s on 4 vCPUs (AMD EPYC).", "Together these used 34 vCPU-minutes."]}}